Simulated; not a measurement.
{"formula": "CdIn2SiAs4", "space_group": "I-42m", "property": "Seebeck coefficient against doping and temperature", "of": {"carriers": "holes"}, "method": {"name": "Boltzmann equation at a constant relaxation time, on HSE06's bands with spin–orbit coupling, as our own script fitted them to its levels and r²SCAN's", "program": "The DFT code and BoltzTraP2 26.3.1", "known_error": "In our tests on 16 doped crystals with gaps under 1 eV in r²SCAN, it missed 66 measured coefficients by 20 μV/K in the median, and nine in ten by under 70."}, "notes": ["BoltzTraP2 interpolated the bands from 183 k-points that symmetry leaves distinct, and misses further points near the edges by about 2 meV.", "Each mass is that of one parabolic band with as many holes and the same conductivity or Seebeck coefficient.", "The values without an axis are for grains of all orientations side by side.", "While one sign of carrier conducts, the coefficient depends on how the relaxation time changes with energy, and not on its length. The second set of values has scattering in proportion to the density of states, which in doped crystals missed measurements by more, nearly always falling short, and sometimes had the wrong sign.", "Doping only moves the Fermi level in the static crystal's bands, which is crude at 10²¹ per cm³. Phonon drag and polarons are left out, and whether the crystal can be so doped or so heated isn't calculated."], "caution": "Some of these results are doubtful; see the notes after them.", "structure": {"cell": {"a": 5.989, "c": 11.529}, "sites": [["Cd", "2a", 0, 0, 0], ["In", "4d", 0, 0.5, 0.25], ["Si", "2b", 0, 0, 0.5], ["As", "8i", 0.2292, 0.2292, 0.3838]], "relaxed_in": "r²SCAN+rVV10", "starting_structure": "a calculated one from the Alexandria database"}, "values": {"net_doping_per_cm3": [1e+18, 1e+19, 1e+20, 1e+21], "seebeck_coefficient_microvolt_per_K": {"300 K": [449, 264, 121, 44], "600 K": [583, 387, 209, 86], "900 K": [641, 460, 271, 119]}, "seebeck_coefficient_with_scattering_by_density_of_states_microvolt_per_K": {"300 K": [332, 159, 60, 11], "600 K": [472, 280, 120, 22], "900 K": [71, 346, 173, 42]}, "seebeck_coefficient_by_axis_microvolt_per_K": {"a": {"300 K": [460, 271, 120, 44], "600 K": [583, 387, 206, 85], "900 K": [638, 458, 269, 118]}, "c": {"300 K": [430, 252, 125, 45], "600 K": [583, 388, 213, 87], "900 K": [647, 464, 276, 121]}}, "conductivity_over_relaxation_time_1e18_per_ohm_m_s": {"300 K": [0.061, 0.58, 5.2, 42], "600 K": [0.052, 0.52, 4.9, 40], "900 K": [0.047, 0.46, 4.4, 37]}, "conductivity_over_relaxation_time_by_axis_1e18_per_ohm_m_s": {"a": {"300 K": [0.056, 0.55, 5.1, 39], "600 K": [0.049, 0.49, 4.7, 37], "900 K": [0.044, 0.43, 4.2, 34]}, "c": {"300 K": [0.071, 0.65, 5.5, 48], "600 K": [0.057, 0.56, 5.3, 46], "900 K": [0.051, 0.51, 4.9, 42]}}, "undoped_seebeck_coefficient_microvolt_per_K": {"600 K": -592, "900 K": -386}, "undoped_seebeck_coefficient_with_scattering_by_density_of_states_microvolt_per_K": {"600 K": -773, "900 K": -500}, "undoped_seebeck_coefficient_by_axis_microvolt_per_K": {"a": {"600 K": -606, "900 K": -399}, "c": {"600 K": -562, "900 K": -359}}, "undoped_conductivity_over_relaxation_time_1e18_per_ohm_m_s": {"600 K": 0.00035, "900 K": 0.015}, "undoped_conductivity_over_relaxation_time_by_axis_1e18_per_ohm_m_s": {"a": {"600 K": 0.00035, "900 K": 0.015}, "c": {"600 K": 0.00034, "900 K": 0.014}}, "undoped_carriers_of_each_sign_per_cm3": {"600 K": 830000000000000.0, "900 K": 3.9e+16}, "fermi_level_below_the_valence_band_top_eV": {"300 K": [-0.06, 0.0, 0.1, 0.31], "600 K": [-0.2, -0.08, 0.06, 0.29], "900 K": [-0.37, -0.19, 0.0, 0.27]}, "conductivity_mass_in_electron_masses": {"300 K": [0.46, 0.48, 0.54, 0.67], "600 K": [0.54, 0.55, 0.57, 0.7], "900 K": [0.61, 0.61, 0.63, 0.77]}, "seebeck_mass_in_electron_masses": {"300 K": [0.71, 0.76, 0.99, 1.5], "600 K": [1.0, 1.0, 1.1, 1.5], "900 K": [1.2, 1.2, 1.3, 1.5]}, "highest_power_factor_over_relaxation_time_1e10_W_per_m_K2_s": {"300 K": 8.4, "600 K": 30, "900 K": 53}, "doping_at_that_power_factor_per_cm3": {"300 K": 4e+20, "600 K": 8e+20, "900 K": 8e+20}, "seebeck_coefficient_at_that_power_factor_microvolt_per_K": {"300 K": 67, "600 K": 96, "900 K": 132}, "with_a_coefficient_of_at_least_100_microvolt_per_K": {"highest_power_factor_over_relaxation_time_1e10_W_per_m_K2_s": {"300 K": 8.1, "600 K": 30}, "doping_at_that_power_factor_per_cm3": {"300 K": 2e+20, "600 K": 7e+20}, "seebeck_coefficient_at_that_power_factor_microvolt_per_K": {"300 K": 100, "600 K": 101}}, "gap_of_these_bands_eV": 0.94}, "ground_state": {"method": "r²SCAN+rVV10", "program": "dft", "energy_above_hull_meV_per_atom": 4, "magnetic_order": "none"}, "notes_on_the_results": {"notes": ["The bands are r²SCAN's, corrected by a fit to HSE06's own levels at 42 k-points. Near the edges the fit misses a point that is left out of it by about 4 meV, on average.", "The bands have a gap of 0.94 eV, against a gap of 0.60 eV in r²SCAN with spin–orbit coupling. HSE06 was made self-consistent on a thin k-mesh, which can widen a narrow gap by about 0.05 eV.", "Within 0.3 eV of their top, the valence bands have maxima at Γ (one valley) and at Γ (one valley, 0.06 eV lower).", "The undoped crystal's own electrons and holes change the coefficient by 10 μV/K or more up to 10¹⁸ per cm³ at 900 K, and the second set's often at heavier doping and lower temperature too. Those values hang on the gap, and on giving electrons and holes the same relaxation time.", "The undoped values hang on the gap, and the coefficient above all on the assumption that electrons and holes have the same relaxation time. At 600 and 900 K they hold only for a perfect crystal, since a real one's defects can outnumber so few carriers. At 600 K the coefficient can be tens of μV/K off, since the sums count no state over 18 kT from the Fermi level. At 300 K the gap is too wide for the sums to give them.", "The highest power factor is sought among the dopings of 10¹⁷ to 10²¹ per cm³ that give the coefficient the carriers' own sign, and leave the Fermi level within 0.5 eV of the gap. At 300 and 600 K its coefficient is under 100 μV/K in size, so the carriers' own conduction of heat would leave a poor thermoelectric.", "The remaining notes are on the crystal's structure and ground state.", "At its size, the gap in r²SCAN+rVV10 is typically 20 to 40% too narrow, by our tests, and can be under half the real one."]}, "run_times": {"this_property": ["r²SCAN single point, 2 runs (8 atoms): 10 s (75 k-points) and 10 s (200 k-points) on 4 vCPUs.", "r²SCAN single point with band energies, 2 runs (8 atoms, 147 k-points): 10 s (bands at 3 k-points) and 20 s (bands at 70 k-points) on 4 vCPUs (Intel Xeon Platinum 8488C).", "r²SCAN+SOC single point with band energies, 5 runs (8 atoms, 5×5×5 k-mesh): from 13 s (bands at 5 k-points) to 35 s (bands at 87 k-points) on 16 vCPUs (AMD EPYC), summing to 1.9 min.", "r²SCAN+SOC single point with band energies (8 atoms, 5×5×5 k-mesh, bands at 2 k-points): 37 s on 4 vCPUs (AMD EPYC).", "Gaussian-process model of a hybrid's correction to the bands, 3 runs: 1 s each on 4 vCPUs (AMD EPYC), summing to 3 s.", "HSE06+SOC single point with band energies, 2 runs (8 atoms, 16 k-points, light settings): 3.3 min (bands at 16 k-points) and 3.7 min (bands at 21 k-points) on 16 vCPUs (AMD EPYC).", "BoltzTraP2, band interpolation and Boltzmann transport (8 atoms, 10 bands, 183 irreducible k-points): 7 s on 4 vCPUs (AMD EPYC).", "BoltzTraP2, band interpolation and search for valleys (8 atoms, 10 bands, 183 irreducible k-points): 7 s on 4 vCPUs (AMD EPYC).", "Together these used 2.5 vCPU-hours."]}}